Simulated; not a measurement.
{"formula": "La6CoRh", "space_group": "R-3", "property": "electric field gradients and quadrupole couplings", "method": {"name": "r²SCAN", "program": "dft", "known_error": "In our tests on 74 crystals, 83 quadrupole couplings of various elements lay typically 10% from the measured ones, and within 25% four times in five, though small ones can be far off."}, "notes": ["The gradients are for atoms at rest. Vzz is the tensor's principal value of largest size. A coupling is the size of eQVzz/h, for the isotope's tabulated quadrupole moment Q (Stone, IAEA, INDC(NDS)-0833, 2021).", "The remaining notes are on the crystal's structure and ground state.", "r²SCAN puts the magnetic metals Cr, Fe and Co too low in energy beside many of their compounds, so one that has been made can seem unstable, most of all where that element is among its competing phases."], "caution": "Some of these results are doubtful; see the notes after them.", "structure": {"cell": {"a": 6.876, "c": 19.881}, "sites": [["La", "18f", 0.0003, 0.3269, 0.9185], ["Co", "3a", 0, 0, 0], ["Rh", "3b", 0, 0, 0.5]], "relaxed_in": "r²SCAN", "starting_structure": "a calculated one from the Alexandria database"}, "values": {"sites": {"La": {"Vzz_1e21_V_per_m2": -6.46, "asymmetry": 0.41, "isotope": "139La", "quadrupole_coupling_size_MHz": 32.2, "highest_NQR_line_MHz": 6.77}, "Co": {"Vzz_1e21_V_per_m2": -0.72, "asymmetry": 0.0, "Vzz_axis": "along c", "isotope": "59Co", "quadrupole_coupling_size_MHz": 7.28, "highest_NQR_line_MHz": 1.56}, "Rh": {"Vzz_1e21_V_per_m2": 0.96, "asymmetry": 0.0}}}, "ground_state": {"method": "r²SCAN", "program": "dft", "energy_above_hull_meV_per_atom": 75, "magnetic_order": "none"}, "notes_on_the_results": {"notes": ["By Löwdin's projections, Co's d orbitals hold 7.97 electrons, and dxy + dx²−y² − (dxz + dyz)/2 − dz² is −0.01, with z along the axis of Vzz. These counts move charge from anions to cations, so they compare only between sites with like neighbours, and to about 0.03 electron. A positive imbalance makes Vzz more positive, but uneven p orbitals, which aren't counted, often outweigh it.", "At La and Rh, a coarser mesh of k-points may change the gradient by up to a quarter, or by 0.04 × 10²¹ V/m² where it is small."]}, "run_times": {"this_property": ["r²SCAN single point with electric field gradients, 2 runs (8 atoms): 43 s (800 k-points) and 48 s (12×12×12 k-mesh) on 16 vCPUs (Intel Xeon).", "r²SCAN single point (8 atoms, 7×7×7 k-mesh): 69 s on 4 vCPUs (Intel Xeon).", "Together these used 29 vCPU-minutes."]}}